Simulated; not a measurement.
{"formula": "Hf3ZrAl2", "space_group": "Fmm2", "property": "relaxed structure and formation energy", "method": {"name": "r²SCAN", "program": "dft", "known_error": "On alloys and other crystals with few anions or none in our tests, it missed measured formation enthalpies by 0.05 eV per atom and volumes by 1.5% on average. Its competing phases and elements may have used any of our builds. Put on one zero, their energies agreed within 0.13 meV per atom in nine of ten, but about one magnetic run in fifty ended in another state."}, "notes": ["A learned potential took the relaxation's first steps, and DFT finished it. No distortion of lower symmetry was looked for, except any that an order of spins or orbitals brings, so the crystal may be unstable against one.", "The values with spin–orbit coupling rest on a further run, with no atom moved. All the others leave it out.", "The hull is built from a list of measured and predicted phases of these elements, in the same method. Most of those were relaxed by a learned potential and then loosely by DFT, which in a few left the potential's cell as it was.", "In our tests the cohesive energies of 22 transition metals missed by 0.4 eV per atom on average, and a compound carries its elements' errors in proportion.", "The states at the Fermi level are averaged over about 0.1 eV.", "A label such as Hf1 counts that element's sites, in the structure's order.", "The formation energy is relative to hcp Hf, ω-Zr (lower in r²SCAN than its usual form) and fcc Al.", "Our list of phases has no other structure of this formula, so none was compared."], "structure": {"cell": {"a": 5.278, "b": 9.65, "c": 9.628}, "sites": [["Hf", "4a", 0, 0, 0], ["Hf", "8c", 0, 0.1526, 0.3509], ["Zr", "4a", 0, 0, 0.6989], ["Al", "8b", 0.25, 0.25, 0.1004]], "relaxed_in": "r²SCAN", "before_relaxation": {"source": "a calculated one from the Open Quantum Materials Database", "space_group": "Fmm2", "cell": {"a": 5.275, "b": 9.675, "c": 9.648}, "sites": [["Hf", "4a", 0, 0, 0], ["Hf", "8c", 0, 0.1522, 0.3498], ["Zr", "4a", 0, 0, 0.6985], ["Al", "8b", 0.25, 0.25, 0.0995]]}}, "values": {"formation_energy_eV_per_atom": -0.319, "energy_above_hull_meV_per_atom": 53, "cohesive_energy_eV_per_atom": 5.65, "band_gap_eV": 0.0, "states_at_fermi_level_per_eV_per_atom": 0.89, "unenhanced_sommerfeld_coefficient_mJ_per_K2_per_mol_of_atoms": 2.09, "density_g_per_cm3": 9.22, "volume_Å3_per_atom": 20.43, "magnetic_order": "none", "formation_energy_with_spin_orbit_eV_per_atom": -0.321, "band_gap_with_spin_orbit_eV": 0.0, "states_at_fermi_level_with_spin_orbit_per_eV_per_atom": 0.9, "dimensions_of_bonding": 3, "is_polar": true, "nearest_neighbours_Å": {"Al–Al": 2.64, "Hf–Al": 2.9, "Hf–Zr": 2.9}, "neighbours": {"Hf1": "3 Zr (1 at 2.90 and 2 at 3.26 Å), 4 Al at 2.91 Å and 8 Hf (4 at 3.35, 2 at 3.65 and 2 at 3.69 Å)", "Hf2": "4 Al (2 at 2.90 and 2 at 2.91 Å), 7 Hf at 2.94 to 3.69 Å and 4 Zr (2 at 3.36 and 2 at 3.66 Å)", "Zr": "11 Hf (1 at 2.90 and 10 at 3.26 to 3.66 Å) and 4 Al at 2.91 Å", "Al": "2 Al at 2.64 Å, 6 Hf (2 at 2.90 and 4 at 2.91 Å) and 2 Zr at 2.91 Å"}, "lowest_mixture_of_other_formulas": [{"formula": "Hf2Zr2Al3", "space_group": "P6/mmm", "share_of_atoms": 0.583, "formation_energy_eV_per_atom": -0.49, "structure_is_from": "OQMD"}, {"formula": "Hf", "share_of_atoms": 0.222}, {"formula": "Hf4Al3", "space_group": "P6/mmm", "share_of_atoms": 0.194, "formation_energy_eV_per_atom": -0.446, "structure_is_from": "the Materials Project"}], "energy_above_that_mixture_meV_per_atom": 53}, "notes_on_the_results": {"notes": ["No lower state came from starting with parallel or opposed spins."]}, "run_times": {"relaxation_and_ground_state": ["The learned potential PET-MAD, first guess at the structure, which DFT may not use (6 atoms): 13 s on 4 vCPUs (Intel Xeon).", "r²SCAN single point, 11 runs: from 6 s (6 atoms, 256 k-points, light settings) to 19 s (6 atoms, 256 k-points, spin-polarised, light settings) on 4 vCPUs (AMD EPYC), summing to 2.3 min.", "r²SCAN relaxation (6 atoms, 7×7×7 k-mesh, 5 steps): 14 s on 4 vCPUs (AMD EPYC).", "r²SCAN relaxation (6 atoms, 768 k-points, 5 steps): 16 s on 16 vCPUs (AMD EPYC).", "r²SCAN single point with band energies (6 atoms, 360 k-points, bands at 313 k-points): 8 s on 16 vCPUs (AMD EPYC).", "r²SCAN single point with density of states (6 atoms, 6×6×6 k-mesh, 12×12×12 k-mesh for the density of states): 14 s on 4 vCPUs (AMD EPYC).", "r²SCAN+SOC single point with density of states (6 atoms, 6×6×6 k-mesh, 12×12×12 k-mesh for the density of states): 28 s on 16 vCPUs (AMD EPYC).", "Together these used 26 vCPU-minutes."]}}